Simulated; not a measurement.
{"material": "amorphous Ta₂O₅", "defect": "interstitial C", "method": "These results are calculated by density functional theory, in the hybrid HSE06 unless a key names another functional. The film is modelled by 6 periodic cells, with no surface, which were chosen from 8 for a low energy and a wide gap. First the learned potential PET-MAD-S 1.6 quenched them from the melt at about 70 K/ps, with springs to keep hot anions from pairing. r²SCAN then aged each by keeping whichever of over 100 local disturbances lowered it, and r²SCAN+rVV10 relaxed it to zero stress. Plain r²SCAN then relaxed its atoms once more. Each site is a random hollow of a cell. The film only relaxes about the defect, and isn't melted or annealed with it, so an impurity that was there during growth may be bonded otherwise. The search can move the defect by a bond or more, and to another place at each charge. Our plane-wave PAW DFT code relaxed each charge at fixed volume and spin, first in r²SCAN (500 eV) from distorted starts and from the neighbouring charges' structures, and then in HSE06 (450 eV) from the best of those, at Γ. Spin–orbit coupling and zero-point motion are left out. Charged cells have Kumagai and Oba's correction, and vertical levels that of Gake et al., both in our own code, with the film's dielectric constants from perturbation theory in r²SCAN, at Γ in one to three of its cells.", "known_error": "In our tests, mostly on vacancies, H and main-group guests in oxides and nitrides, a site's thermodynamic level in HSE06 moved by 0.05 eV in VASP at the same structures (root mean square), by 0.2 in a cell four times as large, and by 0.2 with 60% more starts, which moved a mean of six sites by 0.1. Most hardly moved, and a few by 1 eV or more. Those starts moved HSE06's vertical levels by 0.4 eV, and formation energies in both HSE06 and r²SCAN by 0.2, apart from two sites in Si₃N₄. Where we compared them, HSE06's gaps of such cells lay from about 1.5 eV under measured ones (SiO₂ and AlN) to about 1 over (Nb₂O₅), so whether a level near an edge is in a real film's gap isn't settled.", "check_against_measurements": "In HSE06, eleven vertical levels in amorphous oxides were 0.9 eV from measured absorption, photoemission and detrapping energies (root mean square), which misses our bar of 0.6, though an absorption also has the attraction that these leave out. The error in a change was 1.2 eV, against 2.1 for predicting none. HSE06's thermodynamic levels in two silicate glasses failed against redox potentials in melts: under 80% of pairs were in order, and changes were worse than predicting none. A melt compensates each charge and these cells don't, and the errors follow the defect's charge, by about 1 eV for each unit.", "definitions": "A level is the Fermi level at which two relaxed charges are equal in energy, whatever barrier lies between them. A vertical level keeps the atoms of its first charge, and has no attraction between electron and hole. Each method's edges are its own highest filled and lowest empty levels of the same cell with nothing added. They can be tail states, and they and the film's own traps can lie on the miscoordinated atoms that a fast quench leaves. U is the level at which a charge gains an electron less that at which it loses one. It is given only at sites where every carrier is on or beside the defect, and the spin on the C changes in both steps with no bond between anions made or broken, so its mean needn't be the difference of the mean levels. A carrier counts as spread if under about half of it lies in a sphere of 15 atoms' volume. So small a cell can't hold a shallow, hydrogen-like state. A state with no unpaired electron is spin-restricted. Each method has its own state of each charge, which is the lowest that it found, except that one with a spread carrier has to be 0.7 eV lower to count, and one with a carrier trapped elsewhere 0.5 eV. Charges that weren't tried can be lower, as the film itself can trap further carriers. A bond is any contact within 0.45 Å of the covalent radii's sum that no third atom bridges at over 80°. Formation energies have the Fermi level at the method's own valence edge, and exchange atoms with graphite. They leave out what the glass itself gained, where undoing the defect shows a gain. If the C held all the change, its formal valence would be the charge. An atom's spin or share is that in its Voronoi cell.", "charges_tried": ["+4", "+3", "+2", "+1", "0", "−1", "−2", "−3", "−4"], "site": "3 of 6", "place_angstrom": [2.92, 0.56, 7.72], "the_host_cells_atoms_by_number_of_bonds_in_r2scan": {"O": {"2": 53, "3": 22}, "Ta": {"5": 11, "6": 16, "7": 3}}, "structure_before_relaxing_made_from_the_r2scan_host": {"lattice_angstrom": [[11.624, -0.407, 0.183], [-0.397, 11.579, -0.076], [0.184, -0.077, 10.814]], "positions_angstrom": {"O1": [2.91, 5.74, 5.23], "O2": [9.47, 3.87, 9.41], "O3": [9.46, 6.57, 5.04], "O4": [4.05, 11.35, 11.11], "O5": [1.87, 8.79, 4.01], "O6": [4.8, 4.68, 3.79], "O7": [8.58, 9.22, 6.25], "O8": [9.9, 10.97, 2.96], "O9": [0.18, 5.49, 5.6], "O10": [2.19, 9.93, 1.69], "O11": [-0.23, 8.32, 6.18], "O12": [9.39, 3.57, 1.46], "O13": [-0.16, 4.14, 3.32], "O14": [2.23, 11.22, 5.72], "O15": [3.24, 1.93, 1.43], "O16": [4.48, 6.99, 6.96], "O17": [4.44, 8.81, 9.88], "O18": [5.48, 8.97, 5.09], "O19": [1.56, 3.87, 1.14], "O20": [4.92, 6.21, 9.63], "O21": [5.24, 0.93, 8.6], "O22": [9.74, 9.31, 0.92], "O23": [8.48, 1.84, 3.33], "O24": [10.16, 2.31, 7.24], "O25": [7.59, 8.34, 3.46], "O26": [4.18, 1.59, 3.75], "O27": [10.09, -0.37, 7.92], "O28": [4.41, 3.44, 9.27], "O29": [1.49, 6.33, 2.96], "O30": [11.2, 1.51, 1.53], "O31": [-0.09, 6.08, 8.19], "O32": [5.13, 4.33, 6.66], "O33": [-0.27, 8.4, 2.58], "O34": [5.94, 2.55, 2.35], "O35": [7.23, 10.84, 2.43], "O36": [6.73, 3.68, 8.77], "O37": [1.76, 13.21, -1.05], "O38": [2.32, 7.27, 9.05], "O39": [6.88, 7.98, 7.79], "O40": [6.9, 8.16, 10.64], "O41": [7.65, 4.67, 3.51], "O42": [7.25, 4.02, 0.59], "O43": [9.58, 0.05, 10.85], "O44": [4.47, 10.83, 3.06], "O45": [11.07, 4.9, 0.4], "O46": [9.02, 6.4, 2.07], "O47": [0.69, 7.58, 11.17], "O48": [9.08, 4.74, 6.98], "O49": [2.39, 8.75, 6.8], "O50": [6.99, 10.84, 4.9], "O51": [8.37, 1.56, 9.04], "O52": [4.29, 4.05, 0.85], "O53": [3.9, 2.04, 6.41], "O54": [9.53, 7.35, 7.84], "O55": [-0.35, 10.74, 5.89], "O56": [5.95, 5.96, 11.87], "O57": [0.88, 0.93, 7.91], "O58": [3.18, -1.08, 8.9], "O59": [7.08, 11.04, 7.51], "O60": [3.07, 7.34, 1.13], "O61": [5.25, 8.53, 2.11], "O62": [0.72, -0.31, 0.19], "O63": [7.61, 5.75, 9.79], "O64": [0.04, 9.92, 8.49], "O65": [0.96, 2.04, 5.49], "O66": [4.92, 9.73, 7.63], "O67": [6.52, 6.42, 5.03], "O68": [2.02, 0.41, 3.39], "O69": [6.92, -0.78, 10.13], "O70": [1.96, 4.55, 9.61], "O71": [7.03, 2.34, 6.74], "O72": [9.84, 0.5, 5.37], "O73": [8.9, 9.35, 9.11], "O74": [9.72, 6.78, 10.38], "O75": [2.49, 3.43, 3.85], "Ta76": [10.29, 7.63, 1.27], "Ta77": [10.3, 11.22, 1.13], "Ta78": [0.98, 6.12, 9.67], "Ta79": [8.75, 0.09, 3.91], "Ta80": [5.81, 4.73, 10.26], "Ta81": [4.82, 5.68, 5.52], "Ta82": [10.14, 9.24, 7.38], "Ta83": [10.43, 6.03, 6.7], "Ta84": [1.26, 9.54, 5.57], "Ta85": [11.37, 3.35, 1.74], "Ta86": [1.44, 5.05, 4.26], "Ta87": [9.15, 4.9, 10.83], "Ta88": [5.32, 2.56, 7.62], "Ta89": [5.12, -0.74, 9.55], "Ta90": [1.64, 8.18, 2.1], "Ta91": [2.95, 3.08, 10.59], "Ta92": [7.98, 7.63, 9.27], "Ta93": [4.91, 7.6, 0.51], "Ta94": [6.03, 9.7, 3.36], "Ta95": [8.53, -0.27, 9.2], "Ta96": [7.65, 3.27, 2.39], "Ta97": [1.54, -0.26, 9.19], "Ta98": [6.67, 9.5, 6.53], "Ta99": [4.18, 3.25, 2.73], "Ta100": [2.67, 1.37, 5.02], "Ta101": [3.47, 0.06, 2.2], "Ta102": [11.16, 0.83, 6.7], "Ta103": [8.04, 6.6, 3.88], "Ta104": [8.47, 3.08, 7.84], "Ta105": [3.69, 8.22, 8.07], "C106": [2.92, 0.56, 7.72]}}, "gap_in_hse06_ev": 4.79, "gap_in_r2scan_ev": 3.71, "levels": [{"charges": "+4/+3", "above_valence_edge_in_hse06_ev": 4.06, "below_conduction_edge_in_hse06_ev": 0.73, "above_valence_edge_in_r2scan_ev": 3.1}, {"charges": "+3/+2", "above_valence_edge_in_hse06_ev": 1.92, "below_conduction_edge_in_hse06_ev": 2.88, "above_valence_edge_in_r2scan_ev": 1.16}, {"charges": "+2/+1", "above_valence_edge_in_hse06_ev": 3.44, "below_conduction_edge_in_hse06_ev": 1.35, "above_valence_edge_in_r2scan_ev": 2.59}, {"charges": "+1/0", "above_valence_edge_in_hse06_ev": 3.97, "below_conduction_edge_in_hse06_ev": 0.83, "above_valence_edge_in_r2scan_ev": 3.17}, {"charges": "0/−1", "above_valence_edge_in_hse06_ev": 4.14, "below_conduction_edge_in_hse06_ev": 0.65, "above_valence_edge_in_r2scan_ev": 3.24, "notes_on_hse06": ["Here neither charge is the lowest anywhere in the gap."]}, {"charges": "−1/−2", "above_valence_edge_in_hse06_ev": 3.55, "below_conduction_edge_in_hse06_ev": 1.24, "above_valence_edge_in_r2scan_ev": 2.9}, {"charges": "−2/−3", "above_valence_edge_in_hse06_ev": 4.7, "below_conduction_edge_in_hse06_ev": 0.09, "above_valence_edge_in_r2scan_ev": 3.85, "notes_on_hse06": ["Here the spin changes on the atoms beside the C, and hardly on the C itself."]}, {"charges": "−3/−4", "above_valence_edge_in_hse06_ev": 3.54, "below_conduction_edge_in_hse06_ev": 1.25, "above_valence_edge_in_r2scan_ev": 2.65, "notes_on_hse06": ["Here the spin changes on the atoms beside the C, and hardly on the C itself."]}, {"charges": "+4/+2", "above_valence_edge_in_hse06_ev": 2.99, "below_conduction_edge_in_hse06_ev": 1.8, "above_valence_edge_in_r2scan_ev": 2.13}, {"charges": "0/−2", "above_valence_edge_in_hse06_ev": 3.85, "below_conduction_edge_in_hse06_ev": 0.95, "above_valence_edge_in_r2scan_ev": 3.07}, {"charges": "−2/−4", "above_valence_edge_in_hse06_ev": 4.12, "below_conduction_edge_in_hse06_ev": 0.67, "above_valence_edge_in_r2scan_ev": 3.25}, {"charges": "+1/−2", "above_valence_edge_in_hse06_ev": 3.89, "below_conduction_edge_in_hse06_ev": 0.91, "above_valence_edge_in_r2scan_ev": 3.1}], "vertical_levels": [{"from_charge": "+3", "to_charge": "+4", "above_valence_edge_in_hse06_ev": 0.03, "below_conduction_edge_in_hse06_ev": 4.76}, {"from_charge": "+3", "to_charge": "+2", "above_valence_edge_in_hse06_ev": 4.56, "below_conduction_edge_in_hse06_ev": 0.23}, {"from_charge": "+2", "to_charge": "+3", "above_valence_edge_in_hse06_ev": 0.15, "below_conduction_edge_in_hse06_ev": 4.64}, {"from_charge": "+1", "to_charge": "+2", "above_valence_edge_in_hse06_ev": 1.87, "below_conduction_edge_in_hse06_ev": 2.92}, {"from_charge": "+1", "to_charge": "0", "above_valence_edge_in_hse06_ev": 4.8, "below_conduction_edge_in_hse06_ev": -0.01, "notes_on_hse06": ["Here it lies within the conduction band."]}, {"from_charge": "0", "to_charge": "+1", "above_valence_edge_in_hse06_ev": 2.97, "below_conduction_edge_in_hse06_ev": 1.82}, {"from_charge": "−1", "to_charge": "0", "above_valence_edge_in_hse06_ev": 3.27, "below_conduction_edge_in_hse06_ev": 1.52}, {"from_charge": "−2", "to_charge": "−1", "above_valence_edge_in_hse06_ev": 2.25, "below_conduction_edge_in_hse06_ev": 2.54}, {"from_charge": "−3", "to_charge": "−2", "above_valence_edge_in_hse06_ev": 3.85, "below_conduction_edge_in_hse06_ev": 0.94}, {"from_charge": "−4", "to_charge": "−3", "above_valence_edge_in_hse06_ev": 1.87, "below_conduction_edge_in_hse06_ev": 2.92}], "u_by_charge_in_hse06_ev": {"+3": -2.14, "+2": 1.53, "+1": 0.53, "0": 0.17, "−1": -0.59}, "states_in_hse06": [{"charge": "+4", "unpaired_electrons": 0, "lowest_of_the_charges_tried_at_fermi_levels": "below 2.99 eV", "formation_energy_in_r2scan_ev": -6.08, "correction_included_in_hse06_ev": 1.21, "bonds_of_the_added_C": "O at 1.21, O at 1.31, O at 1.34 Å", "other_minima": [{"uncorrected_energy_over_this_in_hse06_ev": 1.13, "unpaired_electrons": 0}], "unpaired_electrons_tried_in_either_method": [0], "starts": {"HSE06": 2, "r²SCAN": 13}, "largest_force_ev_per_angstrom": 0.03, "relaxed_positions_of_atoms_that_moved_over_0.15_angstrom": {"O4": [4.1, 11.31, 10.79], "O10": [2.19, 9.82, 1.51], "O14": [2.17, 11.21, 5.45], "O15": [3.36, 1.91, 1.28], "O17": [4.59, 8.84, 9.69], "O21": [5.2, 0.96, 8.39], "O22": [9.98, 9.34, 0.98], "O24": [10.35, 2.31, 7.34], "O25": [7.42, 8.29, 3.46], "O26": [4.19, 1.85, 4.23], "O27": [10.22, -0.35, 8.01], "O28": [4.56, 3.5, 9.42], "O29": [1.68, 6.26, 2.87], "O32": [4.97, 4.05, 6.55], "O33": [-0.23, 8.17, 2.59], "O37": [1.95, 13.37, -1.49], "O43": [9.7, -0.01, 10.95], "O44": [4.44, 10.99, 2.86], "O52": [4.21, 4.22, 0.97], "O53": [3.03, 2.23, 7.25], "O57": [1.28, 0.94, 7.85], "O59": [6.87, 10.87, 7.82], "O60": [3.09, 7.34, 0.95], "O61": [5.11, 8.63, 2.04], "O62": [0.89, -0.15, 0.2], "O65": [0.81, 1.91, 5.34], "O66": [4.8, 9.74, 7.43], "O68": [2.03, 0.5, 2.98], "O69": [6.97, -0.59, 10.31], "O71": [7.18, 2.41, 6.83], "O72": [9.63, 0.58, 5.43], "O75": [2.35, 3.39, 3.72], "Ta77": [10.44, 11.25, 1.25], "Ta88": [5.57, 2.72, 7.8], "Ta89": [5.42, -0.75, 9.23], "Ta91": [3.08, 3.22, 10.73], "Ta95": [8.6, -0.3, 9.38], "Ta97": [1.57, -0.54, 9.22], "Ta100": [2.43, 1.26, 4.59], "Ta101": [3.53, -0.13, 1.75], "Ta102": [11.03, 0.74, 6.56], "Ta104": [8.69, 3.06, 7.88], "C106": [2.33, 1.72, 8.1]}}, {"charge": "+3", "unpaired_electrons": 1, "carriers": "on or beside the defect", "formation_energy_in_r2scan_ev": -2.98, "correction_included_in_hse06_ev": 0.71, "bonds_of_the_added_C": "O at 1.20, O at 1.27 Å", "atoms_with_most_spin": [{"atom": "C106", "spin": 0.64}, {"atom": "O53", "spin": 0.14, "from_the_added_atom_angstrom": 1.2, "bonds": "C at 1.20, Ta at 2.29 Å"}, {"atom": "O57", "spin": 0.11, "from_the_added_atom_angstrom": 1.3, "bonds": "C at 1.27, Ta at 2.17, Ta at 2.42 Å"}], "unpaired_electrons_tried_in_either_method": [1], "starts": {"HSE06": 2, "r²SCAN": 21}, "largest_force_ev_per_angstrom": 0.022, "relaxed_positions_of_atoms_that_moved_over_0.15_angstrom": {"O1": [2.85, 5.3, 5.49], "O2": [9.59, 3.93, 9.58], "O3": [9.32, 6.56, 5.12], "O4": [4.24, 11.21, 10.98], "O5": [1.71, 8.7, 3.97], "O6": [4.65, 4.51, 3.81], "O7": [8.59, 9.37, 6.34], "O8": [9.97, 11.09, 3.18], "O9": [0.2, 5.7, 5.46], "O10": [2.28, 9.77, 1.7], "O13": [-0.14, 4.36, 3.25], "O14": [1.9, 11.26, 5.05], "O15": [3.32, 1.89, 1.12], "O16": [4.44, 6.79, 6.9], "O17": [4.58, 8.83, 9.66], "O18": [5.48, 8.82, 5.16], "O22": [10.22, 9.31, 1.37], "O23": [8.42, 1.64, 3.09], "O24": [10.46, 2.27, 7.41], "O25": [7.41, 8.15, 3.49], "O26": [3.8, 1.37, 3.44], "O29": [2.07, 6.27, 3.02], "O32": [5.09, 3.86, 6.59], "O33": [-0.12, 7.67, 2.62], "O35": [7.26, 10.55, 2.48], "O36": [6.91, 3.64, 9.0], "O37": [1.48, 13.39, -1.2], "O38": [2.33, 7.39, 8.9], "O41": [7.7, 4.49, 3.61], "O43": [9.96, -0.19, 11.06], "O44": [4.51, 10.79, 2.92], "O45": [11.07, 5.08, 0.48], "O47": [0.76, 7.7, 11.09], "O48": [9.25, 4.68, 7.07], "O49": [2.48, 8.9, 6.68], "O51": [8.63, 1.51, 9.26], "O53": [2.82, 2.12, 6.11], "O55": [-0.5, 10.76, 5.84], "O57": [1.35, 1.0, 7.4], "O58": [3.34, -0.88, 8.93], "O59": [6.9, 10.82, 7.99], "O60": [3.05, 7.27, 0.85], "O61": [5.07, 8.45, 2.13], "O62": [0.98, -0.35, 0.14], "O64": [0.19, 10.13, 8.32], "O65": [0.36, 1.85, 4.95], "O66": [4.84, 9.78, 7.45], "O67": [6.41, 6.15, 5.03], "O68": [1.51, 0.41, 2.58], "O69": [7.06, -0.54, 10.43], "O70": [2.03, 4.69, 9.59], "O71": [7.38, 2.34, 6.98], "O72": [9.3, 0.65, 5.53], "O75": [2.29, 3.3, 3.65], "Ta76": [10.39, 7.52, 1.34], "Ta77": [10.76, 11.27, 1.42], "Ta79": [8.64, -0.04, 3.81], "Ta81": [4.77, 5.37, 5.57], "Ta87": [9.12, 5.01, 10.97], "Ta88": [5.77, 2.66, 7.89], "Ta89": [5.49, -0.79, 9.3], "Ta90": [1.74, 7.99, 2.03], "Ta94": [5.91, 9.53, 3.43], "Ta95": [8.73, -0.3, 9.58], "Ta97": [1.71, -0.19, 9.18], "Ta99": [4.11, 3.16, 2.6], "Ta100": [1.98, 1.27, 4.16], "Ta101": [3.58, -0.11, 1.85], "Ta102": [10.84, 0.65, 6.45], "Ta103": [7.96, 6.45, 3.91], "Ta104": [8.88, 3.03, 8.03], "Ta105": [3.74, 8.16, 7.91], "C106": [2.39, 1.68, 7.14]}}, {"charge": "+2", "unpaired_electrons": 0, "carriers": "on or beside the defect", "lowest_of_the_charges_tried_at_fermi_levels": "above 2.99 eV and below 3.44 eV", "formation_energy_in_r2scan_ev": -1.81, "correction_included_in_hse06_ev": 0.35, "bonds_of_the_added_C": "O at 1.25, O at 1.35, Ta at 2.35 Å", "other_minima": [{"uncorrected_energy_over_this_in_hse06_ev": 0.12, "unpaired_electrons": 0}, {"uncorrected_energy_over_this_in_hse06_ev": 0.44, "unpaired_electrons": 0}], "unpaired_electrons_tried_in_either_method": [0, 2], "starts": {"HSE06": 3, "r²SCAN": 41}, "largest_force_ev_per_angstrom": 0.025, "relaxed_positions_of_atoms_that_moved_over_0.15_angstrom": {"O1": [2.83, 5.39, 5.48], "O3": [9.3, 6.57, 5.12], "O4": [4.27, 11.15, 11.08], "O5": [1.76, 8.57, 4.01], "O6": [4.62, 4.55, 3.78], "O7": [8.62, 9.4, 6.38], "O8": [9.96, 11.11, 3.13], "O9": [0.14, 5.65, 5.48], "O10": [2.2, 9.77, 1.74], "O13": [-0.17, 4.34, 3.25], "O14": [1.91, 11.15, 4.9], "O15": [3.3, 1.88, 1.1], "O17": [4.56, 8.81, 9.71], "O21": [5.44, 0.97, 8.77], "O22": [10.3, 9.35, 1.31], "O23": [8.44, 1.75, 3.21], "O24": [10.33, 2.28, 7.36], "O26": [3.78, 1.39, 3.44], "O27": [10.24, -0.32, 8.09], "O29": [1.98, 6.2, 2.97], "O32": [5.16, 4.05, 6.56], "O33": [-0.17, 7.71, 2.62], "O35": [7.2, 10.7, 2.5], "O37": [1.42, 13.48, -1.26], "O38": [2.3, 7.4, 8.88], "O43": [10.04, -0.15, 11.05], "O45": [11.04, 5.05, 0.43], "O49": [2.51, 8.97, 6.71], "O51": [8.59, 1.5, 9.23], "O53": [3.63, 1.86, 7.09], "O57": [1.56, 1.04, 7.26], "O58": [3.41, -0.78, 8.94], "O59": [6.96, 10.82, 8.03], "O60": [3.09, 7.3, 0.92], "O62": [1.05, -0.25, 0.06], "O64": [0.26, 10.14, 8.3], "O65": [0.33, 1.88, 4.92], "O67": [6.37, 6.27, 4.92], "O68": [1.48, 0.44, 2.57], "O69": [7.16, -0.61, 10.5], "O70": [2.01, 4.72, 9.61], "O71": [7.19, 2.27, 6.95], "O72": [9.4, 0.55, 5.56], "O73": [9.03, 9.33, 9.21], "O75": [2.3, 3.3, 3.74], "Ta77": [10.88, 11.3, 1.42], "Ta81": [4.76, 5.48, 5.52], "Ta88": [5.53, 2.61, 7.84], "Ta89": [5.58, -0.8, 9.39], "Ta90": [1.72, 7.98, 2.06], "Ta94": [5.9, 9.62, 3.47], "Ta95": [8.81, -0.3, 9.62], "Ta97": [1.78, -0.09, 9.06], "Ta99": [4.1, 3.18, 2.6], "Ta100": [1.99, 1.29, 4.25], "Ta101": [3.52, -0.11, 1.88], "Ta102": [10.92, 0.69, 6.51], "Ta104": [8.68, 2.99, 7.99], "C106": [2.56, 1.57, 6.52]}}, {"charge": "+1", "unpaired_electrons": 1, "carriers": "on or beside the defect", "lowest_of_the_charges_tried_at_fermi_levels": "above 3.44 eV and below 3.89 eV", "formation_energy_in_r2scan_ev": 0.78, "correction_included_in_hse06_ev": 0.13, "bonds_of_the_added_C": "O at 1.16, Ta at 2.14 Å", "atoms_with_most_spin": [{"atom": "C106", "spin": 0.45}, {"atom": "Ta88", "spin": 0.24, "from_the_added_atom_angstrom": 2.1, "bonds": "O at 1.88, O at 1.93, O at 1.96, O at 2.00, O at 2.09, C at 2.14 Å"}, {"atom": "O53", "spin": 0.14, "from_the_added_atom_angstrom": 1.2, "bonds": "C at 1.16, Ta at 2.31 Å"}], "unpaired_electrons_tried_in_either_method": [1], "starts": {"HSE06": 1, "r²SCAN": 39}, "largest_force_ev_per_angstrom": 0.05, "relaxed_positions_of_atoms_that_moved_over_0.15_angstrom": {"O1": [2.86, 5.26, 5.53], "O2": [9.56, 3.91, 9.59], "O3": [9.31, 6.56, 5.09], "O4": [4.16, 11.18, 10.96], "O5": [1.68, 8.72, 3.94], "O6": [4.67, 4.49, 3.86], "O8": [9.98, 11.13, 3.15], "O9": [0.17, 5.65, 5.47], "O13": [-0.12, 4.35, 3.25], "O14": [1.86, 11.27, 5.04], "O15": [3.35, 1.89, 1.13], "O16": [4.36, 6.95, 6.86], "O17": [4.55, 8.81, 9.66], "O22": [10.23, 9.32, 1.32], "O24": [10.38, 2.31, 7.43], "O26": [3.79, 1.37, 3.45], "O28": [4.53, 3.49, 9.37], "O29": [2.04, 6.28, 3.06], "O32": [5.33, 4.24, 6.69], "O33": [-0.15, 7.66, 2.59], "O35": [7.28, 10.77, 2.55], "O36": [6.9, 3.66, 8.97], "O37": [1.69, 13.35, -1.29], "O38": [2.29, 7.38, 8.9], "O43": [9.85, -0.17, 11.06], "O44": [4.47, 10.81, 2.88], "O45": [11.07, 5.06, 0.46], "O49": [2.39, 8.95, 6.66], "O51": [8.57, 1.5, 9.24], "O53": [2.98, 2.13, 6.03], "O55": [-0.52, 10.7, 5.86], "O57": [1.02, 0.85, 7.59], "O58": [3.31, -0.95, 8.83], "O59": [6.88, 10.82, 7.98], "O60": [3.09, 7.3, 0.93], "O62": [0.88, -0.21, 0.04], "O65": [0.41, 1.91, 5.02], "O66": [4.83, 9.8, 7.43], "O67": [6.37, 6.33, 4.91], "O68": [1.51, 0.45, 2.56], "O69": [7.01, -0.61, 10.43], "O71": [7.34, 2.32, 6.92], "O72": [9.5, 0.51, 5.63], "O75": [2.3, 3.31, 3.64], "Ta77": [10.69, 11.29, 1.35], "Ta81": [4.79, 5.52, 5.56], "Ta84": [1.12, 9.53, 5.46], "Ta87": [9.11, 4.99, 10.95], "Ta88": [5.66, 2.63, 7.84], "Ta89": [5.46, -0.81, 9.3], "Ta90": [1.71, 8.01, 2.03], "Ta95": [8.67, -0.31, 9.54], "Ta97": [1.66, -0.2, 9.04], "Ta100": [1.96, 1.27, 4.15], "Ta101": [3.54, -0.09, 1.83], "Ta104": [8.74, 3.04, 8.01], "Ta105": [3.65, 8.27, 7.92], "C106": [4.0, 2.15, 6.58]}}, {"charge": "0", "unpaired_electrons": 0, "carriers": "on or beside the defect", "formation_energy_in_r2scan_ev": 3.95, "bonds_of_the_added_C": "O at 1.19, Ta at 2.00 Å", "unpaired_electrons_tried_in_either_method": [0, 2], "starts": {"HSE06": 1, "r²SCAN": 41}, "largest_force_ev_per_angstrom": 0.021, "relaxed_positions_of_atoms_that_moved_over_0.15_angstrom": {"O1": [2.86, 5.29, 5.52], "O2": [9.56, 3.9, 9.56], "O4": [4.14, 11.19, 10.98], "O5": [1.69, 8.73, 3.94], "O6": [4.68, 4.51, 3.85], "O8": [9.95, 11.12, 3.13], "O9": [0.17, 5.64, 5.47], "O13": [-0.12, 4.35, 3.25], "O14": [1.89, 11.26, 5.11], "O15": [3.35, 1.9, 1.13], "O17": [4.54, 8.8, 9.68], "O22": [10.17, 9.32, 1.28], "O24": [10.35, 2.32, 7.4], "O26": [3.85, 1.39, 3.44], "O28": [4.52, 3.49, 9.38], "O29": [2.01, 6.29, 3.06], "O32": [5.35, 4.27, 6.68], "O33": [-0.17, 7.73, 2.59], "O36": [6.89, 3.68, 8.91], "O37": [1.65, 13.35, -1.26], "O38": [2.29, 7.37, 8.92], "O43": [9.81, -0.13, 11.05], "O44": [4.43, 10.78, 2.91], "O45": [11.08, 5.05, 0.46], "O49": [2.37, 8.93, 6.68], "O51": [8.53, 1.51, 9.21], "O53": [3.02, 2.12, 5.96], "O55": [-0.52, 10.7, 5.86], "O57": [1.0, 0.86, 7.61], "O59": [6.87, 10.84, 7.96], "O60": [3.1, 7.3, 0.95], "O62": [0.85, -0.21, 0.06], "O65": [0.41, 1.9, 5.0], "O66": [4.82, 9.79, 7.45], "O67": [6.39, 6.36, 4.91], "O68": [1.61, 0.46, 2.63], "O69": [7.0, -0.61, 10.43], "O71": [7.35, 2.32, 6.86], "O72": [9.51, 0.49, 5.62], "O75": [2.32, 3.33, 3.64], "Ta77": [10.63, 11.29, 1.33], "Ta81": [4.8, 5.54, 5.55], "Ta84": [1.13, 9.53, 5.47], "Ta88": [5.57, 2.58, 7.8], "Ta89": [5.43, -0.81, 9.34], "Ta90": [1.71, 8.02, 2.03], "Ta95": [8.64, -0.29, 9.5], "Ta97": [1.64, -0.19, 9.05], "Ta100": [2.03, 1.3, 4.26], "Ta101": [3.51, -0.06, 1.87], "Ta104": [8.66, 3.06, 7.95], "C106": [4.05, 2.19, 6.55]}}, {"charge": "−1", "unpaired_electrons": 1, "carriers": "on or beside the defect", "formation_energy_in_r2scan_ev": 7.19, "correction_included_in_hse06_ev": 0.02, "bonds_of_the_added_C": "O at 1.24, Ta at 1.92 Å", "atoms_with_most_spin": [{"atom": "C106", "spin": 0.42}, {"atom": "Ta88", "spin": 0.24, "from_the_added_atom_angstrom": 1.9, "bonds": "C at 1.92, O at 1.95, O at 2.04, O at 2.07, O at 2.12, O at 2.15 Å"}], "other_minima": [{"uncorrected_energy_over_this_in_hse06_ev": 0.11, "unpaired_electrons": 1}], "unpaired_electrons_tried_in_either_method": [1, 3], "starts": {"HSE06": 3, "r²SCAN": 39}, "largest_force_ev_per_angstrom": 0.032, "relaxed_positions_of_atoms_that_moved_over_0.15_angstrom": {"O1": [2.86, 5.23, 5.56], "O2": [9.57, 3.91, 9.56], "O3": [9.29, 6.57, 5.1], "O4": [4.16, 11.13, 11.04], "O5": [1.67, 8.65, 3.97], "O6": [4.67, 4.45, 3.87], "O7": [8.53, 9.33, 6.36], "O8": [9.94, 11.14, 3.13], "O9": [0.16, 5.64, 5.48], "O10": [2.14, 9.77, 1.7], "O13": [-0.12, 4.38, 3.24], "O14": [1.83, 11.2, 4.99], "O15": [3.34, 1.9, 1.08], "O16": [4.35, 7.0, 6.84], "O17": [4.54, 8.79, 9.69], "O21": [5.35, 1.0, 8.85], "O22": [10.32, 9.33, 1.36], "O24": [10.31, 2.29, 7.42], "O26": [3.81, 1.38, 3.36], "O27": [10.09, -0.4, 8.07], "O29": [2.08, 6.26, 3.09], "O32": [5.48, 4.41, 6.74], "O33": [-0.15, 7.59, 2.58], "O36": [6.89, 3.65, 8.95], "O37": [1.6, 13.39, -1.29], "O38": [2.29, 7.4, 8.88], "O43": [9.95, -0.18, 11.07], "O44": [4.36, 10.75, 2.95], "O45": [11.07, 5.08, 0.46], "O47": [0.79, 7.67, 11.08], "O49": [2.39, 8.99, 6.7], "O50": [6.85, 10.9, 4.99], "O51": [8.57, 1.49, 9.26], "O53": [3.04, 1.99, 5.83], "O55": [-0.53, 10.68, 5.87], "O57": [1.01, 0.85, 7.56], "O58": [3.31, -0.9, 8.86], "O59": [6.91, 10.84, 8.01], "O60": [3.11, 7.29, 0.96], "O62": [0.95, -0.2, 0.05], "O65": [0.36, 1.9, 4.99], "O66": [4.84, 9.84, 7.48], "O67": [6.33, 6.4, 4.83], "O68": [1.53, 0.48, 2.58], "O69": [7.07, -0.63, 10.48], "O70": [2.0, 4.71, 9.57], "O71": [7.31, 2.29, 6.87], "O72": [9.48, 0.47, 5.62], "O75": [2.3, 3.34, 3.59], "Ta77": [10.78, 11.32, 1.4], "Ta81": [4.8, 5.54, 5.56], "Ta84": [1.11, 9.5, 5.47], "Ta85": [11.38, 3.5, 1.7], "Ta88": [5.48, 2.59, 7.72], "Ta89": [5.48, -0.76, 9.37], "Ta90": [1.72, 7.98, 2.05], "Ta95": [8.71, -0.31, 9.59], "Ta97": [1.66, -0.17, 9.03], "Ta99": [4.15, 3.16, 2.6], "Ta100": [2.02, 1.32, 4.29], "Ta101": [3.46, -0.08, 1.87], "Ta104": [8.59, 3.01, 7.99], "Ta105": [3.68, 8.3, 7.94], "C106": [4.06, 2.09, 6.54]}}, {"charge": "−2", "unpaired_electrons": 0, "carriers": "on or beside the defect", "lowest_of_the_charges_tried_at_fermi_levels": "above 3.89 eV and below 4.12 eV", "formation_energy_in_r2scan_ev": 10.09, "correction_included_in_hse06_ev": 0.09, "bonds_of_the_added_C": "O at 1.43, Ta at 2.14, Ta at 2.15, Ta at 2.21, Ta at 2.62 Å", "unpaired_electrons_tried_in_either_method": [0, 2], "starts": {"HSE06": 2, "r²SCAN": 41}, "largest_force_ev_per_angstrom": 0.035, "relaxed_positions_of_atoms_that_moved_over_0.15_angstrom": {"O1": [2.91, 5.21, 5.66], "O4": [4.14, 11.31, 11.31], "O5": [1.86, 8.92, 4.44], "O7": [8.47, 9.12, 6.25], "O10": [2.11, 9.98, 1.98], "O14": [2.75, 11.18, 5.85], "O16": [4.49, 6.99, 6.79], "O22": [10.01, 9.26, 1.01], "O27": [9.96, -0.45, 7.81], "O28": [4.35, 3.56, 9.19], "O29": [1.85, 6.3, 3.44], "O32": [5.47, 4.35, 6.65], "O33": [0.01, 8.01, 2.46], "O37": [1.89, 13.22, -1.17], "O38": [2.48, 6.96, 9.0], "O47": [0.54, 7.63, 10.65], "O49": [2.4, 8.74, 7.15], "O53": [4.02, 2.19, 6.38], "O55": [-0.56, 10.73, 5.79], "O57": [0.34, 1.26, 8.27], "O58": [3.2, -1.0, 9.13], "O60": [3.08, 7.47, 1.42], "O62": [0.72, -0.24, -0.03], "O64": [0.16, 9.98, 8.17], "O65": [0.9, 2.41, 5.61], "O67": [6.43, 6.42, 4.83], "O68": [2.01, 0.44, 3.66], "O70": [1.8, 4.37, 9.58], "O72": [9.95, 0.64, 5.3], "O74": [9.57, 6.78, 10.39], "O75": [2.48, 3.26, 3.88], "Ta76": [10.45, 7.52, 1.12], "Ta84": [1.22, 9.75, 6.09], "Ta86": [1.47, 4.87, 4.5], "Ta90": [1.84, 8.23, 2.7], "Ta97": [1.59, -0.08, 8.9], "Ta100": [2.6, 1.5, 5.16], "Ta101": [3.46, 0.06, 2.36], "Ta102": [11.36, 0.73, 6.66], "Ta105": [3.83, 8.05, 8.14], "C106": [2.14, 0.15, 6.78]}}, {"charge": "−3", "unpaired_electrons": 1, "carriers": "on or beside the defect", "formation_energy_in_r2scan_ev": 13.94, "correction_included_in_hse06_ev": 0.22, "bonds_of_the_added_C": "O at 1.45, Ta at 2.05, Ta at 2.10, Ta at 2.17 Å", "atoms_with_most_spin": [{"atom": "Ta84", "spin": 0.3, "from_the_added_atom_angstrom": 2.1, "bonds": "O at 1.96, O at 1.97, O at 2.05, C at 2.10, O at 2.12, O at 2.12 Å"}, {"atom": "Ta100", "spin": 0.26, "from_the_added_atom_angstrom": 2.1, "bonds": "O at 1.96, O at 1.99, C at 2.05, O at 2.08, O at 2.10, O at 2.11, O at 2.35 Å"}], "other_minima": [{"uncorrected_energy_over_this_in_hse06_ev": 0.13, "unpaired_electrons": 1, "carriers": "some trapped elsewhere in the film"}], "unpaired_electrons_tried_in_either_method": [1], "starts": {"HSE06": 3, "r²SCAN": 46}, "largest_force_ev_per_angstrom": 0.03, "relaxed_positions_of_atoms_that_moved_over_0.15_angstrom": {"O1": [2.86, 5.4, 5.51], "O4": [4.14, 11.34, 11.24], "O5": [2.27, 8.86, 4.13], "O6": [4.75, 4.56, 3.93], "O8": [10.04, 10.98, 2.84], "O10": [2.12, 10.04, 1.79], "O11": [-0.4, 8.29, 6.15], "O14": [3.17, 11.35, 5.99], "O15": [3.12, 1.85, 1.52], "O16": [4.34, 7.19, 6.8], "O22": [9.99, 9.26, 0.92], "O24": [10.05, 2.35, 7.14], "O27": [9.99, -0.41, 7.77], "O29": [1.69, 6.29, 3.18], "O32": [5.32, 4.56, 6.89], "O33": [-0.07, 8.23, 2.56], "O37": [1.94, 13.2, -1.15], "O38": [2.38, 7.2, 8.91], "O43": [9.67, -0.04, 10.72], "O47": [0.64, 7.55, 10.89], "O49": [2.23, 8.99, 6.75], "O50": [7.17, 10.79, 4.81], "O53": [4.03, 2.41, 6.41], "O57": [0.45, 1.23, 8.2], "O58": [3.22, -1.23, 9.0], "O60": [3.11, 7.45, 1.26], "O62": [0.8, -0.18, -0.01], "O65": [0.91, 2.28, 5.6], "O67": [6.42, 6.42, 4.9], "O68": [2.16, 0.03, 3.91], "O72": [9.93, 0.59, 5.25], "Ta76": [10.45, 7.54, 1.21], "Ta77": [10.44, 11.22, 0.96], "Ta79": [8.9, 0.06, 3.81], "Ta84": [1.5, 10.3, 5.48], "Ta90": [1.84, 8.25, 2.48], "Ta97": [1.63, -0.13, 8.84], "Ta100": [2.68, 1.5, 5.27], "Ta105": [3.52, 8.45, 7.94], "C106": [2.46, 0.25, 6.88]}}, {"charge": "−4", "unpaired_electrons": 0, "carriers": "on or beside the defect", "lowest_of_the_charges_tried_at_fermi_levels": "above 4.12 eV", "formation_energy_in_r2scan_ev": 16.58, "correction_included_in_hse06_ev": 0.57, "bonds_of_the_added_C": "Ta at 2.04, Ta at 2.08, Ta at 2.14, Ta at 2.25 Å", "unpaired_electrons_tried_in_either_method": [0], "starts": {"HSE06": 1, "r²SCAN": 33}, "largest_force_ev_per_angstrom": 0.019, "relaxed_positions_of_atoms_that_moved_over_0.15_angstrom": {"O4": [4.04, 11.29, 11.3], "O5": [1.89, 8.57, 4.13], "O6": [4.9, 4.54, 3.95], "O7": [8.51, 9.07, 6.24], "O8": [10.04, 10.93, 2.85], "O10": [2.05, 10.07, 1.94], "O14": [2.62, 10.91, 4.59], "O16": [4.36, 7.09, 6.92], "O18": [5.54, 9.14, 5.01], "O19": [1.46, 3.65, 1.03], "O27": [9.98, -0.46, 7.71], "O29": [1.36, 6.28, 2.85], "O30": [11.01, 1.5, 1.47], "O32": [5.1, 4.42, 6.79], "O35": [7.42, 10.93, 2.37], "O37": [1.93, 13.19, -1.21], "O43": [9.61, -0.05, 10.68], "O44": [4.67, 10.99, 2.98], "O49": [2.33, 8.9, 6.84], "O50": [7.25, 10.84, 4.83], "O55": [-0.53, 10.62, 5.71], "O57": [0.24, 1.31, 8.44], "O60": [3.14, 7.52, 1.32], "O61": [5.41, 8.64, 2.05], "O62": [0.71, -0.22, -0.01], "O64": [-0.03, 10.01, 8.38], "O65": [1.03, 2.32, 5.61], "O68": [1.85, 0.91, 3.38], "O72": [10.13, 0.63, 5.25], "O75": [2.5, 3.65, 3.54], "Ta77": [10.35, 11.18, 0.97], "Ta79": [9.01, 0.13, 3.9], "Ta84": [1.33, 9.84, 5.61], "Ta89": [5.02, -0.7, 9.71], "Ta90": [1.64, 8.25, 2.33], "Ta94": [6.16, 9.88, 3.28], "Ta97": [1.54, -0.1, 8.81], "Ta100": [2.61, 1.27, 5.26], "Ta101": [3.36, 0.12, 2.49], "Ta102": [11.45, 0.67, 6.75], "Ta104": [8.61, 3.04, 7.76], "C106": [1.85, 0.1, 6.76]}}]}